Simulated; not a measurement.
{"formula": "Ba(OH)Br·4H2O", "space_group": "P-1", "property": "spin–orbit splittings at the band edges", "method": {"name": "r²SCAN with spin–orbit coupling", "program": "dft", "known_error": "In our tests on 11 semiconductors with no atom heavier than tellurium, r²SCAN's split-off energies were typically 5% under the measured ones (in Carrier and Wei, arXiv:cond-mat/0403409), while its gaps are usually too narrow, and its spin splittings have had only one test against measurement (Sakano et al., arXiv:1205.3005)."}, "notes": ["The bands, and so the gap, were made self-consistent with spin–orbit coupling, with no atom moved.", "The crystal has an inversion, which with time reversal keeps every level twofold, so no band's spins are split.", "The remaining notes are on the crystal's structure and ground state.", "The gap in r²SCAN+rVV10 is typically 20 to 30% too narrow, by our tests."], "values": {"r²SCAN_gap_without_the_coupling_eV": 4.91, "r²SCAN_gap_with_the_coupling_eV": 4.83, "valence_top_at": "Γ", "conduction_bottom_at": "Γ", "valence_spin_splitting_meV": 0, "valence_spin_splitting_coefficient_α_eV_Å": 0, "conduction_spin_splitting_meV": 0, "conduction_spin_splitting_coefficient_α_eV_Å": 0}, "structure": {"cell": {"a": 6.222, "b": 7.545, "c": 7.94, "alpha": 90.52, "beta": 107.48, "gamma": 90.35}, "sites": [["Ba", "2i", 0.1739, 0.0513, 0.2804], ["O", "2i", 0.1602, 0.8352, 0.5689], ["O", "2i", 0.1892, 0.8258, 0.9988], ["O", "2i", 0.2073, 0.1832, 0.8325], ["O", "2i", 0.4476, 0.1738, 0.6057], ["O", "2i", 0.4908, 0.2018, 0.1487], ["H", "2i", 0.1345, 0.7153, 0.5206], ["H", "2i", 0.1333, 0.2982, 0.8159], ["H", "2i", 0.1679, 0.7083, 0.0406], ["H", "2i", 0.298, 0.8254, 0.6751], ["H", "2i", 0.3176, 0.8126, 0.9456], ["H", "2i", 0.319, 0.1868, 0.9558], ["H", "2i", 0.3615, 0.1789, 0.6927], ["H", "2i", 0.4662, 0.3255, 0.1701], ["H", "2i", 0.519, 0.29, 0.6125], ["Br", "2i", 0.1662, 0.5013, 0.2859]], "relaxed_in": "r²SCAN+rVV10", "starting_structure": "a guess, made by putting other elements into a known structure and scaling its cell"}, "ground_state": {"method": "r²SCAN+rVV10", "program": "dft", "energy_above_hull_meV_per_atom": 4, "magnetic_order": "none"}, "notes_on_the_results": {"notes": ["Without the coupling, neither edge is a threefold level that lies clear of the other bands, so no split-off energy is given."]}, "run_times": {"this_property": ["r²SCAN single point (32 atoms, 24 k-points): 17 s on 4 vCPUs (Intel Xeon).", "r²SCAN single point (32 atoms, 120 k-points): 9 s on 16 vCPUs (AMD EPYC).", "r²SCAN single point with band energies, 2 runs (32 atoms, 24 k-points): 5 s (bands at 8 k-points) and 13 s (bands at 102 k-points) on 16 vCPUs (Intel Xeon).", "r²SCAN+SOC single point with band energies (32 atoms, 24 k-points, with a search for the band edges over many further k-points): 25 s on 16 vCPUs (Intel Xeon).", "Together these used 15 vCPU-minutes."]}}